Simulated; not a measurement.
{"formula": "Pd3Pt2Ga2", "space_group": "C2/m", "property": "relaxed structure and formation energy", "method": {"name": "r²SCAN", "program": "our DFT code", "known_error": "On alloys and other crystals with few anions or none in our tests, it missed measured formation enthalpies by 0.05 eV per atom and volumes by 1.5% on average. Its competing phases and elements may have used any of our builds. Put on one zero, their energies agreed within 0.13 meV per atom in nine of ten, but about one magnetic run in fifty ended in another state."}, "notes": ["A learned potential took the relaxation's first steps, and DFT finished it. No distortion of lower symmetry was looked for, except any that an order of spins or orbitals brings, so the crystal may be unstable against one.", "The values with spin–orbit coupling rest on a further run, with no atom moved. All the others leave it out. In our tests on six compounds, our DFT code and VASP differed by 0.01 eV per atom on average in the coupling's effect on the formation energy.", "The hull is built from a list of measured and predicted phases of these elements, in the same method. Most of those were relaxed by a learned potential and then loosely by DFT, which in a few left the potential's cell as it was.", "In our tests the cohesive energies of 22 transition metals missed by 0.4 eV per atom on average, and a compound carries its elements' errors in proportion.", "The states at the Fermi level are averaged over about 0.1 eV.", "A label such as Pd1 counts that element's sites, in the structure's order.", "The formation energy is relative to fcc Pd (ferromagnetic in r²SCAN, unlike the real metal; the moments lower that metal by about 10 meV per Pd atom), fcc Pt and α-Ga.", "Our list of phases has no other structure of this formula, so none was compared."], "values": {"formation_energy_eV_per_atom": -0.513, "energy_above_hull_meV_per_atom": 47, "cohesive_energy_eV_per_atom": 4.7, "band_gap_eV": 0.0, "states_at_fermi_level_per_eV_per_atom": 0.45, "unenhanced_sommerfeld_coefficient_mJ_per_K2_per_mol_of_atoms": 1.07, "density_g_per_cm3": 13.54, "volume_Å3_per_atom": 14.88, "magnetic_order": "none", "formation_energy_with_spin_orbit_eV_per_atom": -0.492, "band_gap_with_spin_orbit_eV": 0.0, "states_at_fermi_level_with_spin_orbit_per_eV_per_atom": 0.47, "dimensions_of_bonding": 3, "is_polar": false, "nearest_neighbours_Å": {"Pt–Ga": 2.56, "Pd–Ga": 2.58}, "neighbours": {"Pd1": "6 Ga (4 at 2.64 and 2 at 3.03 Å), 2 Pd at 2.74 Å and 4 Pt at 2.81 Å", "Pd2": "3 Ga (1 at 2.58 and 2 at 2.74 Å), 4 Pd (1 at 2.61, 1 at 2.74 and 2 at 2.75 Å) and 5 Pt (1 at 2.78, 2 at 2.84 and 2 at 2.96 Å) [cuboctahedron]", "Pt": "4 Ga (2 at 2.56, 1 at 2.62 and 1 at 2.66 Å), 8 Pd at 2.78 to 3.28 Å and 1 Pt at 3.32 Å", "Ga": "4 Pt (2 at 2.56, 1 at 2.62 and 1 at 2.66 Å) and 6 Pd at 2.58 to 3.03 Å"}, "shortest_distances_of_other_pairs_Å": {"Ga–Ga": 3.3}, "lowest_mixture_of_other_formulas": [{"formula": "Pd13Ga5", "space_group": "C2/m", "share_of_atoms": 0.468, "formation_energy_eV_per_atom": -0.558, "structure_is_from": "the Materials Project"}, {"formula": "PdPtGa", "space_group": "Pnma", "share_of_atoms": 0.273, "formation_energy_eV_per_atom": -0.641, "structure_is_from": "Alexandria"}, {"formula": "Pt3Ga", "space_group": "P4/mbm", "share_of_atoms": 0.26, "formation_energy_eV_per_atom": -0.48, "structure_is_from": "the Materials Project"}], "energy_above_that_mixture_meV_per_atom": 47}, "structure": {"cell": {"a": 8.351, "b": 3.978, "c": 6.495, "beta": 105.17}, "sites": [["Pd", "2a", 0, 0, 0], ["Pd", "4i", 0.1343, 0, 0.4325], ["Pt", "4i", 0.3977, 0, 0.244], ["Ga", "4i", 0.3028, 0, 0.826]], "relaxed_in": "r²SCAN", "before_relaxation": {"source": "a calculated one from the Alexandria database", "space_group": "C2/m", "cell": {"a": 8.451, "b": 4.018, "c": 6.514, "beta": 104.73}, "sites": [["Pd", "2a", 0, 0, 0], ["Pd", "4i", 0.135, 0, 0.4333], ["Pt", "4i", 0.4005, 0, 0.2475], ["Ga", "4i", 0.301, 0, 0.8285]]}}, "notes_on_the_results": {"notes": ["No lower state came from starting with parallel spins."]}, "run_times": {"relaxation_and_ground_state": ["The learned potential PET-MAD, first guess at the structure, which DFT may not use (7 atoms): 14 s on 4 vCPUs (AMD EPYC).", "Our DFT code, r²SCAN single point, 5 runs (7 atoms): from 12 s (384 k-points, light settings) to 27 s (810 k-points) on 4 vCPUs (AMD EPYC), summing to 93 s.", "Our DFT code, r²SCAN relaxation, 2 runs (7 atoms, 6 steps): 10 s (400 k-points) and 17 s (810 k-points) on 16 vCPUs (AMD EPYC).", "Our DFT code, r²SCAN single point with band energies (7 atoms, 400 k-points, bands at 514 k-points): 10 s on 16 vCPUs (AMD EPYC).", "Our DFT code, r²SCAN single point with density of states (7 atoms, 192 k-points, 1,536-point k-mesh for the density of states): 10 s on 16 vCPUs (AMD EPYC).", "Our DFT code, r²SCAN+SOC single point with density of states (7 atoms, 192 k-points, 1,536-point k-mesh for the density of states): 30 s on 16 vCPUs (AMD EPYC).", "Together these used 28 vCPU-minutes."]}}